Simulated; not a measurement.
{"formula": "Nb2Pt9Ag", "space_group": "P4/mmm", "property": "electric field gradients and quadrupole couplings", "method": {"name": "r²SCAN", "program": "our DFT code", "known_error": "In our tests on 74 crystals, 83 quadrupole couplings of various elements lay typically 10% from the measured ones, and within 25% four times in five, though small ones can be far off."}, "notes": ["The gradients are for atoms at rest. Vzz is the tensor's principal value of largest size. A coupling is the size of eQVzz/h, for the isotope's tabulated quadrupole moment Q (Stone, IAEA, INDC(NDS)-0833, 2021). A site's number counts its element's sites in the structure's order. The gradients are calculated with harder PAW data than usual, which can change the gradients at elements other than Pt by about a tenth.", "Spin–orbit coupling is left out, which can move the gradients at and beside Pt. In our tests it moved some heavy elements' by next to nothing, and Bi's in Bi₂Se₃ by over half."], "caution": "Some of these results are doubtful; see the notes after them.", "values": {"sites": {"Nb": {"Vzz_1e21_V_per_m2": -0.05, "asymmetry": 0.0, "isotope": "93Nb", "quadrupole_coupling_size_MHz": 0.387, "highest_NQR_line_MHz": 0.064}, "Ag": {"Vzz_1e21_V_per_m2": 3.78, "asymmetry": 0.0}}}, "structure": {"cell": {"a": 3.987, "c": 11.829}, "sites": [["Nb", "2g", 0, 0, 0.3251], ["Pt", "1c", 0.5, 0.5, 0], ["Pt", "2e", 0, 0.5, 0.5], ["Pt", "2h", 0.5, 0.5, 0.3372], ["Pt", "4i", 0, 0.5, 0.1735], ["Ag", "1a", 0, 0, 0]], "relaxed_in": "r²SCAN", "starting_structure": "a calculated one from the Alexandria database"}, "ground_state": {"method": "r²SCAN", "program": "our DFT code", "energy_above_hull_meV_per_atom": 4, "magnetic_order": "none"}, "notes_on_the_results": {"notes": ["At Pt1, a coarser mesh of k-points changes the gradient by 15%.", "By Löwdin's projections, Pt2's d orbitals hold 8.95 electrons, and dxy + dx²−y² − (dxz + dyz)/2 − dz² is −0.01, with z along the axis of Vzz; Pt3's d orbitals hold 8.93 electrons, and dxy + dx²−y² − (dxz + dyz)/2 − dz² is −0.04, with z along the axis of Vzz; Pt4's d orbitals hold 8.94 electrons, and dxy + dx²−y² − (dxz + dyz)/2 − dz² is −0.02, with z along the axis of Vzz. These counts move charge from anions to cations, so they compare only between sites with like neighbours, and to about 0.03 electron. A positive imbalance makes Vzz more positive, but uneven p orbitals, which aren't counted, often outweigh it.", "The gradient at Pt1, Pt2, Pt3 and Pt4 is what is left of large parts that cancel. In our repeats of gradients over 0.3 × 10²¹ V/m² that passed our other checks, our DFT code's and VASP's sizes differed by over a quarter at 3 of 36 sites of Pd and 12 of 55 of Pt.", "At Nb and Ag, a coarser mesh of k-points may change the gradient by up to a quarter, or by 0.04 × 10²¹ V/m² where it is small."]}, "run_times": {"this_property": ["Our DFT code, r²SCAN single point with electric field gradients (12 atoms, 968 k-points, 800 eV cutoff): 29 s on 16 vCPUs (AMD EPYC).", "Our DFT code, r²SCAN single point with electric field gradients (12 atoms, 486 k-points, 800 eV cutoff): 69 s on 4 vCPUs (AMD EPYC).", "Our DFT code, r²SCAN single point (12 atoms, 486 k-points): 38 s on 4 vCPUs (AMD EPYC).", "Together these used 15 vCPU-minutes."]}}